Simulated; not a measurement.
{"formula": "Li3GdP2", "space_group": "P-3m1", "property": "refractive index and optical absorption", "method": {"name": "r²SCAN by independent particles, moved to HSE06's gap, without excitons, local fields, phonons or spin–orbit coupling", "program": "dft", "known_error": "We have no test on magnets, and in our tests on 54 other crystals with direct gaps over 1.2 eV, it missed the refractive index measured below the gap by 3% on average."}, "notes": ["In a magnet one shift for all transitions is crude, and those within an ion's own shell, which colour many such crystals, are missing. r²SCAN misplaces the f levels of Gd, so the transitions from or to them are unreliable.", "The remaining notes are on the crystal's structure and ground state.", "r²SCAN can choose the wrong magnetic order, or give one to a crystal that really has none."], "caution": "The crystal's structure or ground state is in some doubt; see the notes after the results.", "structure": {"cell": {"a": 4.127, "c": 6.664}, "sites": [["Li", "1a", 0, 0, 0], ["Li", "2d", "1/3", "2/3", 0.1445], ["Gd", "1b", 0, 0, 0.5], ["P", "2d", "1/3", "2/3", 0.7541]], "relaxed_in": "r²SCAN", "starting_structure": "a calculated one, made by putting other elements into a structure from the Materials Project or the Crystallography Open Database and relaxing it with the learned potential PET-OMat"}, "values": {"refractive_index_at_long_wavelengths": 3.17, "electronic_permittivity": 10.1, "refractive_index_at_589_nm": 3.95, "refractive_index_at_589_nm_by_polarisation": {"across c": 4.06, "along c": 3.71}, "birefringence_at_long_wavelengths": 0.018, "birefringence_at_589_nm": 0.349, "abbe_number": null, "onset_of_direct_absorption_at_1_per_μm_eV": 1.62, "onset_above_band_gap_eV": 0.87, "onset_of_direct_absorption_at_10_per_μm_eV": 1.86, "direct_absorption_at_589_nm_per_μm": 19, "efficiency_of_an_ideal_solar_cell_0.5_μm_thick_by_direct_absorption_percent": 10.1}, "ground_state": {"method": "r²SCAN", "program": "dft", "energy_above_hull_meV_per_atom": 0, "magnetic_order": "antiferromagnetic", "kind_of_order_is_decided_in_this_method": false}, "notes_on_the_results": {"notes": ["Every transition is moved up by 0.30 eV, which makes the least direct gap 1.62 eV, as in HSE06. The band gap in HSE06 is 0.75 eV, and without phonons nothing is absorbed between the two.", "The transition across r²SCAN's least direct gap is allowed: its Kane energy 2|p|²/m is 1.62 eV, as a mean over polarisations (0.84 across c and 3.2 along c).", "The polarisations' onsets lie close together: their spread, from where one reaches 1 per μm to where all do, is 0.02 eV.", "Up to 9 eV, the mean ε₂, smoothed by 0.1 eV, has peaks of 11 at 2.5 eV and 9.9 at 6.0 eV.", "Light of 589 nm lies above the direct gap, so the index there is the real part of a complex one, which we haven't tested and which can change fast with the wavelength. The mean index doesn't rise from 656 nm to 486, where it is 4.06 and 3.41, so it has no Abbe number.", "Sunlight (AM1.5G) offers 57.6 mA/cm² above the band gap of 0.75 eV, of which a film 500 nm thick on a mirror, with no reflection at its front, absorbs 24.5 by direct transitions. With only the radiative loss of a perfect absorber with that gap, a film's efficiency would be 10.1%. With so indirect a gap a real film also absorbs with a phonon's help, as silicon does, and could be far more efficient.", "The onsets share the error of HSE06's gap. In our tests on 27 semiconductors to which it gave under 1 eV, HSE06 missed the measured gap by 0.2 eV on average.", "The remaining notes are on the crystal's structure and ground state.", "The magnetic order is undecided, since the lowest states are too close to rank with confidence.", "The gap depends on the order: in r²SCAN and on the same k-points, another state, with a net moment of 7.0 μB per formula unit, has a gap that is 0.32 eV narrower.", "At its size, the gap in r²SCAN is typically 20 to 40% too narrow, by our tests, and can be under half the real one."]}, "run_times": {"this_property": ["HSE06 single point with band energies, 2 runs (12 atoms, 50 k-points, bands at 2 k-points, spin-polarised): 25 to 43 s each on 16 vCPUs.", "PBEsol+U single point, 2 runs (12 atoms, 36 k-points, spin-polarised): 3 to 5 s each on 4 vCPUs (Intel Xeon).", "PBEsol+U search for the lowest filling of the orbitals (12 atoms, 36 k-points, spin-polarised, light settings): 2 s on 4 vCPUs (AMD EPYC 9R45).", "r²SCAN single point with independent-particle optics (12 atoms, 225 k-points, 102 bands, k·p interpolation between the k-points, spin-polarised): 4.5 min on 4 vCPUs (Intel Xeon).", "r²SCAN single point with independent-particle optics (12 atoms, 225 k-points, 1 k-point for the optics, 41 empty bands, spin-polarised): 60 s on 4 vCPUs (Intel Xeon).", "Together these used 41 vCPU-minutes."]}}